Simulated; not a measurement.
{"material": "amorphous Si₅₀B₂₅Na₂₅ oxide", "nominal_atomic_percent": {"B": 10.0, "Na": 10.0, "O": 60.0, "Si": 20.0}, "how_its_cells_were_made": "The learned potential PET-MAD-S 1.6 cooled 6 melts of about 100 atoms (starting temperature 3900 to 4400 K) at 110 to 120 K/ps, with its pressure corrected to DFT's, to 45% of their starting temperature, and then to 300 K in a few ps. VASP, in r²SCAN+rVV10 without spin, then relaxed each glass's atoms and volume at 0 K. Springs kept the hot anions from pairing. So fast a quench leaves more disorder than a real glass has, and the composition may really crystallise or unmix.", "cell": "Number 3 of 6. One cell's values scatter about the glass's.", "atoms_in_the_cell": {"B": 10, "Na": 10, "O": 60, "Si": 20}, "structure": {"method": "A learned potential's quench, last relaxed in r²SCAN+rVV10 by our DFT code.", "cubic_cell_side_angstrom": 11.195, "positions_angstrom": {"B": [[0.41, 10.35, 3.63], [9.41, 2.88, 9.3], [9.81, 8.77, 9.45], [9.17, 6.27, 4.83], [8.05, 10.1, 4.09], [5.7, 0.64, 7.44], [10.98, 3.4, 2.95], [10.21, 8.46, 4.44], [0.91, 8.71, 10.92], [9.1, 2.79, 4.49]], "Na": [[2.1, 7.96, 4.57], [7.3, 3.03, 7.11], [5.55, 8.16, 1.66], [3.37, 6.31, 0.52], [10.57, 3.92, 6.8], [7.05, 9.7, 8.81], [8.74, 5.84, 9.73], [0.51, 6.48, 9.31], [9.38, 6.09, 1.93], [9.09, 0.5, 6.81]], "O": [[9.49, 3.02, 10.69], [8.19, 2.64, 3.43], [8.97, 3.81, 8.49], [6.1, 5.13, 6.06], [1.11, 3.06, 2.93], [0.86, 3.07, 11.06], [2.83, 1.24, 5.97], [9.87, 10.15, 8.9], [3.95, 5.29, 7.78], [0.16, 9.0, 3.72], [4.64, 10.96, 7.78], [6.99, 9.91, 0.7], [6.85, 9.97, 4.78], [3.92, 3.68, 5.74], [3.76, 10.96, 3.99], [7.29, 1.33, 1.31], [3.73, 7.27, 2.76], [10.98, 8.46, 10.24], [3.18, 1.8, 10.7], [6.97, 0.35, 7.49], [7.92, 8.59, 6.84], [2.91, 4.87, 3.46], [3.88, 6.31, 5.28], [4.19, 0.37, 1.52], [2.83, 4.44, 9.97], [8.27, 0.05, 3.38], [10.35, 3.38, 4.16], [10.56, 0.28, 11.16], [2.87, 2.87, 7.96], [3.54, 2.27, 3.24], [8.2, 5.43, 4.26], [5.57, 5.41, 3.5], [2.06, 8.04, 10.54], [3.46, 8.72, 8.48], [10.0, 7.01, 4.05], [11.17, 11.1, 2.57], [5.34, 8.74, 6.63], [10.62, 5.43, 11.01], [10.34, 3.8, 1.82], [3.02, 3.82, 1.18], [8.96, 9.13, 4.16], [10.46, 8.58, 5.89], [5.88, 1.23, 3.46], [8.09, 0.33, 10.2], [8.9, 2.44, 5.73], [5.23, 1.91, 7.05], [4.68, 8.0, 10.79], [9.5, 9.45, 1.29], [8.56, 8.57, 10.19], [2.94, 9.75, 6.11], [6.64, 7.39, 4.81], [1.17, 10.97, 4.59], [9.82, 7.72, 8.38], [1.23, 5.0, 7.83], [7.72, 7.43, 1.27], [5.58, 0.59, 10.59], [9.87, 1.59, 8.84], [3.34, 10.37, 10.51], [9.16, 6.35, 6.21], [0.94, 9.53, 0.81]], "Si": [[6.69, 8.69, 5.76], [2.63, 3.48, 2.73], [4.09, 9.55, 7.27], [3.71, 2.37, 6.69], [6.66, 5.79, 4.65], [4.37, 0.92, 3.02], [10.66, 3.89, 0.2], [2.61, 4.45, 8.33], [9.66, 0.29, 9.81], [7.4, 1.34, 2.93], [9.39, 7.86, 6.85], [4.45, 5.13, 6.26], [8.2, 8.75, 0.59], [2.66, 11.06, 5.17], [10.79, 10.39, 1.16], [2.45, 3.22, 10.98], [4.04, 6.03, 3.64], [3.51, 8.78, 10.13], [4.04, 0.49, 11.1], [6.98, 0.26, 0.16]]}}, "density": {"method": "The volume that VASP's r²SCAN+rVV10 gave after the learned potential's quench.", "known_error": "It was 4% from the measured density (root mean square) in 45 oxide glasses and dense films.", "g_per_cm3": 2.2}, "thermal_conductivity": {"method": "Calculated by the harmonic theory of Allen and Feldman, in r²SCAN+rVV10 without spin, by our plane-wave PAW DFT code. That relaxed the cell's atoms again at its volume, to 0.003 eV/Å, and found its force constants by perturbation theory, at 500 eV and Γ. They were interpolated to 4×4×4 wavevectors, with the long-ranged forces of the Born charges. A mode's diffusivity sums its couplings to the others by the heat flux, and we gave that sum's delta function a Gaussian's standard deviation of 1.5 meV, which is four spacings of the lower half of the modes. The modes have Bose–Einstein statistics, and the structure is frozen at every temperature. Anharmonicity, the long free paths of sound waves, any electrons' heat and a film's interfaces are left out.", "known_error": "It usually reads low, and it failed its check on films. For about 55 bulk oxide glasses at room temperature, it gave a median 0.8 of the measured value, and 0.65 to 1.1 for eight in ten. About a quarter of those were measured as diffusivities, which we multiplied by our own heat capacities. For 19 oxide and nitride films the median was 0.8 too, but that range was 0.5 to 1.6, and it predicted the changes between one laboratory's films no better than assuming none. In–Zn and In–Ga–Zn oxides read 0.45 to 0.75, and no oxide of Hf or Zr could be checked. Other temperatures are nearly unchecked, and the cold values can be much lower still, as Si₃N₄'s was at 100 K.", "at_300_k_w_per_m_k": 0.64, "along_x_y_and_z_at_300_k_w_per_m_k": [0.71, 0.505, 0.705], "by_temperature_w_per_m_k": {"100 K": 0.358, "150 K": 0.469, "200 K": 0.544, "250 K": 0.598, "300 K": 0.64, "400 K": 0.7, "500 K": 0.739, "600 K": 0.765}}, "dielectric_response": {"method": "Perturbation theory in r²SCAN+rVV10 by our DFT code, on a shifted 2×2×2 mesh, with the ions' part from the harmonic modes at Γ. One soft mode can dominate that part in a cell.", "known_error": "These weren't themselves checked against measurements. In 356 oxide cells both constants were a median 2% above those of a method in VASP, whose static constant erred by about 25% against measured oxides. That one was 1.6 to 1.8 times too high for five of nine films with much La or Zr, and only 0.4 to 0.6 of the four highest measured constants, those of Nb₂O₅, SrTa₂O₆, LaLuO₃ and a bismuth borate.", "electronic_dielectric_constant": 2.15, "static_dielectric_constant": 5.14, "mean_born_charges_e": {"B": 2.15, "Na": 1.08, "O": -1.57, "Si": 3.08}}, "run_times": ["r²SCAN+rVV10 relaxation, perturbation theory with a field and Allen–Feldman sums in our DFT code (100 atoms): 540 s on 16 vCPUs (AMD EPYC)."]}